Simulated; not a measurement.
{"property": "hyperfine couplings of a paramagnetic defect, as ESR and ENDOR would see them", "host": "quartz-type GeO₂", "formula": "GeO2", "defect": "Hf on a site of Ge next to N on a site of O", "symbol": "Hf_Ge–N_O", "charge": 1, "spin_S": "1", "method": "Every coupling is calculated by DFT, and not measured, in the plane-wave PAW program VASP 6.6.1 (a patched build), with the tensors as in Szász, Hornos, Marsman and Gali (Phys. Rev. B 88, 075202). Each is under its method's name: the screened hybrid HSE06; DD-PBE0, an unscreened hybrid with a share of 1/ε∞ = 0.339 of exact exchange (with ε∞ from r²SCAN in our DFT code); the meta-GGA r²SCAN; or the GGA PBEsol. With less exact exchange a trapped carrier tends to spread further. The cell has 126 sites, on r²SCAN's lattice from our DFT code, with the Γ point alone, a cutoff of 400 eV and the PAW files Ge_d_GW, Hf_sv, N and O. The starting structure and the spin came from an earlier search over sites, shapes and spins, in r²SCAN and HSE06 in our DFT code. HSE06 relaxed it at that spin, aiming at forces under 0.05 eV/Å. Each method was then made self-consistent at that one structure and spin, from HSE06's orbitals. The contact term includes VASP's perturbative term for the core's polarisation at N and O, which VASP finds with a GGA's potential in every method. It leaves out the frozen core's polarisation at Ge and Hf. No quadrupole coupling is given for Hf, as the field gradient there depends too much on the PAW file or on spin–orbit coupling. The calculation is scalar-relativistic, with no spin–orbit coupling, and so has no g shift and no orbital term. It has no vibrations either. Nuclear spins, moments and abundances are from EasySpin's table, after Stone (IAEA INDC(NDS)-0658 and 0650).", "lab_check": "For nuclei other than transition-metal guests' own, the method passed its check against 73 measured couplings of 45 centres: HSE06's median error in a coupling's size was 7%, with 65 within 30%. DD-PBE0's was 7%, r²SCAN's 10% and PBEsol's 19%. HSE06's median error in 16 measured quadrupole couplings' sizes was 8%, and 58 of 71 centres had the point group of their source's model. Signs weren't checked, and many of the measured values were read from abstracts or from others' tables. Another 8 measured centres have no finished calculation.", "known_error": "In tests in HSE06 on a few centres, the largest coupling of the atom with the most spin changed by up to 7% in a cell twice as large (5 centres, in SiC, AlN, Si₃N₄ and HfO₂), by up to 3% with a higher cutoff and finer grids (9 centres), and by under 1% when relaxed further (10). In the first two of those tests, weaker couplings changed by up to 11% and 6%. All of those were at the Γ point. For five more centres in smaller cells of InGaZnO₄, In₂O₃ and ZnO, three of them at a mean-value point, the higher cutoff and finer grids changed none by over 4%. In narrower gaps the spin reaches further, and the errors are larger: for Se⁺ in Si, in PBEsol, 512 sites on a mesh changed the nearest Si's coupling by about 20%, and a weaker one by over a factor of two. Each PAW file was tested on a few small radicals or free ions, against all-electron X2C in PySCF in the same functional, with the coupling's operator by our own code. Each isotope below has VASP's error in a for the worst test with s-like spin, and for the worst with pure p or d spin, whose a comes from polarisation alone, where there was such a test. Those errors are percentages of the all-electron HSE06 value, and a positive one lies on the side away from zero. With p or d spin, much of r²SCAN's and PBEsol's difference from HSE06 in a is this error in the core's treatment, so b and the atoms' spins compare the functionals more fairly. The field gradients weren't tested in that way. Quadrupole couplings of B, Zn, Ga, Ge and In may be somewhat off. Searching 61 defects again, with three times the random moves, found a lower state at 7 of their 183 stable charges (4%).", "definitions": "Couplings are for H = S·A·I, with the state's whole spin S, and include the sign of the isotope's magnetic moment. The isotropic part a is the contact term. The axial part b is half of the dipolar principal value of largest size, so an axial tensor has a + 2b along its axis and a − b across it. At g = 2, 28.0 MHz splits a line by 1 mT. Vzz is the electric field gradient's principal value of largest size, and η is |Vxx − Vyy|/|Vzz|. In the methods other than HSE06, b and Vzz are from the principal values whose axes lie nearest to HSE06's. An atom's spin is the net spin, in electrons, of all the space that is nearer to it than to any other atom, so a vacancy's is shared among its neighbours. The parts by angular momentum are those within its PAW sphere, which misses much of a diffuse orbital and can take in some of a neighbour's. Places are in Å from the defect's middle. They and the axes are in the Cartesian frame of the primitive cell below. A small v is a vacancy.", "structure_in_HSE06": {"in_words": "One Hf lies between the sites, with 4 O at 1.90 to 2.27 Å and 1 N at 2.35 Å. One N lies 0.48 Å from a 2-fold site of O, with 1 Ge at 1.90 Å and 1 Hf at 2.35 Å. A 4-fold site of Ge is empty, 1.02 Å from the Hf and 1.35 Å from the N. Those two atoms are 2.35 Å apart.", "atoms_as_element_x_y_z_spin": ["Hf 0.72 0.38 0.77 -0.02", "N -0.75 -0.35 -0.91 1.87", "Ge -2.46 -0.38 -1.74 0.00", "O 2.03 0.35 -0.61 0.01", "O 0.06 -1.19 1.66 0.02", "O -0.61 1.76 0.86 0.04", "O 2.33 0.52 2.37 0.00"]}, "spin_on_all_atoms_by_element": {"HSE06": {"Ge": 0.0, "Hf": -0.02, "N": 1.87, "O": 0.14}, "DD-PBE0": {"Ge": 0.0, "Hf": -0.02, "N": 1.89, "O": 0.13}, "r²SCAN": {"Ge": 0.0, "Hf": -0.02, "N": 1.85, "O": 0.17}, "PBEsol": {"Ge": 0.01, "Hf": -0.02, "N": 1.78, "O": 0.23}}, "isotopes": {"¹⁴N": {"I": "1", "γ/2π_MHz/T": 3.078, "Q_barn": 0.02044, "natural_abundance_percent": 99.632, "tests_on_radicals": {"with s-like spin": {"all_electron_a_in_HSE06_MHz": 127, "VASP's_error_percent": {"HSE06": 2, "r²SCAN": 13, "PBEsol": 5}}, "with pure p spin": {"all_electron_a_in_HSE06_MHz": 26.2, "VASP's_error_percent": {"HSE06": 6, "r²SCAN": 67, "PBEsol": 22}}, "VASP's_error_in_b_in_HSE06_percent": 3}}, "¹⁷⁷Hf": {"I": "7/2", "γ/2π_MHz/T": 1.728, "Q_barn": 3.37, "natural_abundance_percent": 18.6, "tests_on_radicals": {"with pure d spin": "none", "with s-like spin": {"all_electron_a_in_HSE06_MHz": 511, "VASP's_error_percent": {"HSE06": 10, "r²SCAN": 10, "PBEsol": 12}}, "VASP's_error_in_b_in_HSE06_percent": -7}}, "⁷³Ge": {"I": "9/2", "γ/2π_MHz/T": -1.49, "Q_barn": -0.19, "natural_abundance_percent": 7.73, "tests_on_radicals": {"with s-like spin": {"all_electron_a_in_HSE06_MHz": -209, "VASP's_error_percent": {"HSE06": -3, "r²SCAN": -4, "PBEsol": 0}}, "with pure p spin": {"all_electron_a_in_HSE06_MHz": -60.2, "VASP's_error_percent": {"HSE06": -12, "r²SCAN": -18, "PBEsol": 1}}, "VASP's_error_in_b_in_HSE06_percent": -1}}, "¹⁷O": {"I": "5/2", "γ/2π_MHz/T": -5.774, "Q_barn": -0.0256, "natural_abundance_percent": 0.038, "tests_on_radicals": {"with s-like spin": {"all_electron_a_in_HSE06_MHz": -275, "VASP's_error_percent": {"HSE06": 3, "r²SCAN": 15, "PBEsol": 6}}, "with pure p spin": {"all_electron_a_in_HSE06_MHz": -58.8, "VASP's_error_percent": {"HSE06": 5, "r²SCAN": 69, "PBEsol": 19}}, "VASP's_error_in_b_in_HSE06_percent": 2}}}, "about_the_shells": "No symmetry was imposed on the runs. The approximate point group has those of the crystal's operations that keep the nearby atoms within 0.07 Å (0.2 Å in a flexible network, if its bonds match), and the main spins and their couplings within 15%, in HSE06 or on a mesh if one was run. Spins and tensors are averaged over it, since the supercell and its k-point often have less symmetry than the defect. Where they split like nuclei by more than that, the group found is too low. A shell is the nuclei of one element that lie about as far from the defect's middle and whose principal values match within about 5% of the largest, by symmetry or by chance. Its values are their mean, and its place, neighbours and axis are those of one of them. Only the defect's own atoms, those with the most spin and the most strongly coupled are given, and none that lies nearly as close to the defect's image in the next cell. The values are for one frozen structure, whose spin can be gathered on fewer atoms than ESR finds. A real centre that hops or tunnels between like distortions shows their average, and one on another of the host's sites may differ.", "approximate_point_group": "C1", "shells": [{"nucleus": "¹⁴N", "count": 1, "role": "the defect's own and the one with the most spin in HSE06", "place_Å": "-0.75 -0.35 -0.91", "neighbours": "1 Ge at 1.90 Å and 1 Hf at 2.35 Å", "spin_on_each_atom": {"HSE06": 1.872, "DD-PBE0": 1.891, "r²SCAN": 1.85, "PBEsol": 1.778}, "spin_in_its_sphere_in_HSE06": {"s": 0.041, "p": 1.203}, "isotropic_a_MHz": {"HSE06": 22.8, "DD-PBE0": 25.6, "r²SCAN": 50.4, "PBEsol": 18.0}, "core's_part_of_a_in_HSE06_MHz": -45.3, "axial_b_MHz": {"HSE06": -22.2, "DD-PBE0": -22.3, "r²SCAN": -22.0, "PBEsol": -20.7}, "principal_values_in_HSE06_MHz": [45.4, 44.8, -21.7], "axis_of_b_in_HSE06": "0.82 0.13 0.56", "quadrupole_coupling_eQVzz/h_MHz": {"HSE06": -3.74, "DD-PBE0": -3.8, "r²SCAN": -3.58, "PBEsol": -3.24}, "η_in_HSE06": 0.04}, {"nucleus": "¹⁷⁷Hf", "count": 1, "role": "the defect's own", "place_Å": "0.72 0.38 0.77", "from_the_nearest_atom_with_the_most_spin_Å": 2.35, "neighbours": "4 O at 1.90 to 2.27 Å and 1 N at 2.35 Å", "spin_on_each_atom": {"HSE06": -0.018, "DD-PBE0": -0.017, "r²SCAN": -0.021, "PBEsol": -0.018}, "spin_in_its_sphere_in_HSE06": {"s": -0.001, "p": -0.001, "d": -0.018}, "isotropic_a_MHz": {"HSE06": -14.2, "DD-PBE0": -15.1, "r²SCAN": -17.4, "PBEsol": -13.2}, "axial_b_MHz": {"HSE06": -0.36, "DD-PBE0": -0.4, "r²SCAN": -0.44, "PBEsol": -0.3}, "principal_values_in_HSE06_MHz": [-14.9, -13.9, -13.7], "axis_of_b_in_HSE06": "0.42 0.48 0.77"}, {"nucleus": "⁷³Ge", "count": 1, "place_Å": "-2.46 -0.38 -1.74", "from_the_nearest_atom_with_the_most_spin_Å": 1.9, "neighbours": "3 O at 1.73 Å and 1 N at 1.90 Å", "spin_on_each_atom": {"HSE06": 0.0, "DD-PBE0": -0.001, "r²SCAN": -0.006, "PBEsol": 0.002}, "spin_in_its_sphere_in_HSE06": {"s": -0.01, "p": -0.019, "d": 0.012}, "isotropic_a_MHz": {"HSE06": 16.3, "DD-PBE0": 17.0, "r²SCAN": 17.5, "PBEsol": 16.7}, "axial_b_MHz": {"HSE06": 0.57, "DD-PBE0": 0.63, "r²SCAN": 0.69, "PBEsol": 0.53}, "principal_values_in_HSE06_MHz": [17.4, 15.8, 15.5], "axis_of_b_in_HSE06": "0.96 -0.24 0.16", "quadrupole_coupling_eQVzz/h_MHz": {"HSE06": -20.4, "DD-PBE0": -21.2, "r²SCAN": -17.8, "PBEsol": -17.1}, "η_in_HSE06": 0.73}, {"nucleus": "¹⁷O", "count": 1, "place_Å": "-3.33 0.22 -0.37", "from_the_nearest_atom_with_the_most_spin_Å": 2.7, "neighbours": "2 Ge at 1.73 to 1.74 Å", "spin_on_each_atom": {"HSE06": 0.025, "DD-PBE0": 0.022, "r²SCAN": 0.029, "PBEsol": 0.036}, "spin_in_its_sphere_in_HSE06": {"s": 0.002, "p": 0.02}, "isotropic_a_MHz": {"HSE06": -9.01, "DD-PBE0": -8.87, "r²SCAN": -9.8, "PBEsol": -9.09}, "core's_part_of_a_in_HSE06_MHz": 1.51, "axial_b_MHz": {"HSE06": -1.99, "DD-PBE0": -1.85, "r²SCAN": -2.28, "PBEsol": -2.58}, "principal_values_in_HSE06_MHz": [-13.0, -7.72, -6.3], "axis_of_b_in_HSE06": "0.93 -0.37 0.01", "quadrupole_coupling_eQVzz/h_MHz": {"HSE06": -7.59, "DD-PBE0": -7.63, "r²SCAN": -7.29, "PBEsol": -7.27}, "η_in_HSE06": 0.53}, {"nucleus": "¹⁷O", "count": 1, "place_Å": "-0.61 1.76 0.86", "from_the_nearest_atom_with_the_most_spin_Å": 2.76, "neighbours": "1 Ge at 1.74 Å and 1 Hf at 1.92 Å", "spin_on_each_atom": {"HSE06": 0.037, "DD-PBE0": 0.033, "r²SCAN": 0.045, "PBEsol": 0.059}, "spin_in_its_sphere_in_HSE06": {"s": 0.002, "p": 0.033}, "isotropic_a_MHz": {"HSE06": -6.14, "DD-PBE0": -6.25, "r²SCAN": -7.47, "PBEsol": -5.45}, "core's_part_of_a_in_HSE06_MHz": 2.69, "axial_b_MHz": {"HSE06": -3.27, "DD-PBE0": -2.96, "r²SCAN": -3.89, "PBEsol": -4.67}, "principal_values_in_HSE06_MHz": [-12.7, -3.03, -2.71], "axis_of_b_in_HSE06": "0.42 0.63 0.66", "quadrupole_coupling_eQVzz/h_MHz": {"HSE06": -4.89, "DD-PBE0": -4.94, "r²SCAN": -4.68, "PBEsol": -4.59}, "η_in_HSE06": 0.12}, {"nucleus": "¹⁷O", "count": 1, "place_Å": "0.06 -1.19 1.66", "from_the_nearest_atom_with_the_most_spin_Å": 2.82, "neighbours": "1 Ge at 1.73 Å and 1 Hf at 1.92 Å", "spin_on_each_atom": {"HSE06": 0.023, "DD-PBE0": 0.021, "r²SCAN": 0.028, "PBEsol": 0.036}, "spin_in_its_sphere_in_HSE06": {"s": 0.001, "p": 0.02}, "isotropic_a_MHz": {"HSE06": -4.65, "DD-PBE0": -4.63, "r²SCAN": -5.62, "PBEsol": -4.56}, "core's_part_of_a_in_HSE06_MHz": 1.66, "axial_b_MHz": {"HSE06": -2.09, "DD-PBE0": -1.91, "r²SCAN": -2.49, "PBEsol": -2.9}, "principal_values_in_HSE06_MHz": [-8.83, -2.64, -2.47], "axis_of_b_in_HSE06": "0.46 0.06 0.89", "quadrupole_coupling_eQVzz/h_MHz": {"HSE06": -4.88, "DD-PBE0": -4.92, "r²SCAN": -4.68, "PBEsol": -4.65}, "η_in_HSE06": 0.14}, {"nucleus": "¹⁷O", "count": 1, "place_Å": "-0.61 2.36 -2.28", "from_the_nearest_atom_with_the_most_spin_Å": 3.04, "neighbours": "2 Ge at 1.74 Å", "spin_on_each_atom": {"HSE06": 0.012, "DD-PBE0": 0.011, "r²SCAN": 0.014, "PBEsol": 0.018}, "spin_in_its_sphere_in_HSE06": {"s": 0.001, "p": 0.008}, "isotropic_a_MHz": {"HSE06": -3.95, "DD-PBE0": -3.88, "r²SCAN": -4.87, "PBEsol": -4.29}, "core's_part_of_a_in_HSE06_MHz": 0.64, "axial_b_MHz": {"HSE06": -1.13, "DD-PBE0": -1.05, "r²SCAN": -1.32, "PBEsol": -1.46}, "principal_values_in_HSE06_MHz": [-6.21, -2.86, -2.79], "axis_of_b_in_HSE06": "-0.04 0.84 -0.54", "quadrupole_coupling_eQVzz/h_MHz": {"HSE06": -7.41, "DD-PBE0": -7.45, "r²SCAN": -7.14, "PBEsol": -7.15}, "η_in_HSE06": 0.68}, {"nucleus": "¹⁷O", "count": 1, "place_Å": "2.03 0.35 -0.61", "from_the_nearest_atom_with_the_most_spin_Å": 2.88, "neighbours": "1 Ge at 1.73 Å and 1 Hf at 1.90 Å", "spin_on_each_atom": {"HSE06": 0.014, "DD-PBE0": 0.012, "r²SCAN": 0.017, "PBEsol": 0.022}, "spin_in_its_sphere_in_HSE06": {"p": 0.013}, "isotropic_a_MHz": {"HSE06": -1.09, "DD-PBE0": -1.19, "r²SCAN": -1.35, "PBEsol": -0.69}, "core's_part_of_a_in_HSE06_MHz": 1.1, "axial_b_MHz": {"HSE06": -1.38, "DD-PBE0": -1.27, "r²SCAN": -1.59, "PBEsol": -1.8}, "principal_values_in_HSE06_MHz": [-3.85, 0.54, 0.03], "axis_of_b_in_HSE06": "0.92 0.20 0.34", "quadrupole_coupling_eQVzz/h_MHz": {"HSE06": -4.8, "DD-PBE0": -4.83, "r²SCAN": -4.56, "PBEsol": -4.55}, "η_in_HSE06": 0.25}], "zero_field_splitting": {"about": "It's for H = D(Sz² − S(S+1)/3) + E(Sx² − Sy²), and has only the electrons' magnetic dipole interaction, in one spin-polarised determinant. That leaves out spin–orbit coupling, which matters beside heavier atoms, or where two spins share one atom or a diatomic. It isn't corrected for spin contamination, which can change it by tens of per cent. A D or an E under about 150 MHz can be wholly the supercell's, and where E is near D/3, D's sign means little. Unless symmetry makes it zero, a small E beside a large D is rough, and is given only as a bound. It missed its check against 8 measured centres in diamond, SiC and h-BN: HSE06's median error in D's size was 42%, with 6 too large, and PBEsol's was 23%.", "D_MHz": {"HSE06": 52508, "DD-PBE0": 53607, "r²SCAN": 53519, "PBEsol": 45860}, "size_of_E_MHz": {"HSE06": "under 390", "DD-PBE0": "under 410", "r²SCAN": "under 390", "PBEsol": "under 330"}, "axis_in_HSE06": "0.82 0.13 0.56"}, "agreement_between_methods": {"about": "Each is against HSE06. The overlap is 1 − Σ|s − s′|/Σ(|s| + |s′|) over all atoms, and is 1 where their spins are the same. The counts and the mean are over the shells above that have a principal value of 5 MHz or more in HSE06, and the mean is of the changes' sizes, in the principal value whose axis lies nearest to that of HSE06's largest.", "DD-PBE0": {"overlap_of_the_atoms'_spins": 0.99, "shells_with_the_same_sign_of_a": "7 of 7", "same_strongest_shell": true, "mean_change_in_the_largest_principal_value_percent": 5}, "r²SCAN": {"overlap_of_the_atoms'_spins": 0.98, "shells_with_the_same_sign_of_a": "7 of 7", "same_strongest_shell": true, "mean_change_in_the_largest_principal_value_percent": 23}, "PBEsol": {"overlap_of_the_atoms'_spins": 0.95, "shells_with_the_same_sign_of_a": "7 of 7", "same_strongest_shell": true, "mean_change_in_the_largest_principal_value_percent": 12}}, "host_crystal": {"space_group": "P3_121", "primitive_cell_Å": ["4.9873 0.0000 0.0000", "-2.4936 4.3191 0.0000", "0.0000 0.0000 5.6746"], "supercell_matrix": [[0, 1, -2], [2, -1, 0], [-3, -2, 0]], "nearest_image_Å": 12.4}, "run_times": ["a rough start in PBEsol or PBEsol+U, an HSE06 relaxation, and the couplings in HSE06 and then in the three other methods, in VASP (126 atoms): 5,484 s on 16 vCPUs (Intel Xeon)."]}